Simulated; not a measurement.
{"formula": "BaGd2ZnO5", "space_group": "Pnma", "property": "relaxed structure and ground state", "method": {"name": "r²SCAN+D4", "program": "dft", "in_general": "The crystal is relaxed with density functional theory in a plane-wave PAW code, using r²SCAN+D4, with spin. That is r²SCAN, a meta-GGA functional, with the D4 correction for dispersion forces. DFT starts from a learned potential's guess (PET-MAD or PET-OMat) where that lies near the starting structure, and from the starting structure too where the guess goes far. A few collinear magnetic orders are tried wherever a moment survives, and the relaxation keeps the starting symmetry unless such an order lowers it. All this is at 0 K, for perfectly ordered crystals, without zero-point energy, spin–orbit coupling or a Hubbard U. D4 adds an attraction between pairs of atoms, whose strength goes by their elements, their numbers of neighbours and their estimated charges, and a term for triples. For many elements the pairs' strength can change abruptly with the number of neighbours, which put steps of up to 40 meV per atom in the energies of their measured crystals as we scaled the cells. Such steps turned up with Be, Na, Mg, K, Ca, Cr, Mn, Fe, Co, Ni, Rb, Sr, Tc, Ru, Pd, In, Sn, Cs, Ba, Eu, Re, Os, Tl and Pb, though seldom with some of them. Smaller ones, of up to about 7 meV per atom, also turned up with some of the other elements, most often Mo and W."}, "notes": ["The dispersion term of r²SCAN+D4 can change abruptly with an atom's number of neighbours. As we scaled measured crystals' cells, this put steps of up to 10 meV per atom in the energies of some with Ba. We didn't check this crystal or its elements' references for such a step. One could make its cell and energy wrong."], "structure": {"cell": {"a": 12.437, "b": 5.755, "c": 7.129}, "sites": [["Ba", "4c", 0.0996, 0.25, 0.0766], ["Gd", "4c", 0.2074, 0.25, 0.6193], ["Gd", "4c", 0.4254, 0.25, 0.8989], ["Zn", "4c", 0.3496, 0.25, 0.3088], ["O", "4c", 0.4006, 0.25, 0.5701], ["O", "8d", 0.0652, 0.505, 0.6686], ["O", "8d", 0.2248, 0.0036, 0.3554]], "relaxed_in": "r²SCAN+D4", "starting_structure": "a measured one from the Crystallography Open Database", "before_relaxation": {"space_group": "Pnma", "cell": {"a": 12.497, "b": 5.776, "c": 7.16}, "sites": [["Ba", "4c", 0.0994, 0.25, 0.0758], ["Gd", "4c", 0.2075, 0.25, 0.6194], ["Gd", "4c", 0.4253, 0.25, 0.898], ["Zn", "4c", 0.351, 0.25, 0.3095], ["O", "4c", 0.3993, 0.25, 0.5745], ["O", "8d", 0.0684, 0.5058, 0.6685], ["O", "8d", 0.2219, 0.0032, 0.3558]]}}, "values": {"volume_Å3_per_atom": 14.17, "density_g_per_cm3": 7.77, "formation_energy_eV_per_atom": -3.14, "band_gap_eV": 3.48, "least_direct_gap_eV": 3.48, "magnetic_order": "antiferromagnetic", "net_spin_moment_μB_per_formula_unit": 0.0, "largest_atomic_spin_moment_μB": 6.86}, "measured": ["Measured at an unlisted temperature: a = 12.497 Å, b = 5.776 Å and c = 7.160 Å (Nakamura et al., Journal of the Ceramic Society of Japan 126, 292, 2018; COD 1549362). The relaxed volume is 1.3% smaller. In the measured cell, the relaxed fractional coordinates put every atom within 0.04 Å of its measured place."], "notes_on_the_results": {"notes": ["Relaxed BaGd₂ZnO₅: space group Pnma, 36 atoms in the primitive cell, 14.17 Å³ per atom, 7.77 g/cm³", "Neighbours: Ba has 11 O at 2.69 to 3.29 Å and 1 Zn at 3.21 Å. Gd1 and Gd2 have 7 O at 2.32 to 2.43 Å and 1 Zn at 2.83 to 3.07 Å. Zn has 5 O (1 at 1.97, 2 at 2.03 and 2 at 2.13 Å) and 2 Gd at 2.83 and 3.07 Å [ZnO₅ square pyramid]. O1 has 1 Zn at 1.97 Å, 2 Gd at 2.36 and 2.43 Å and 3 Ba (1 at 2.69 and 2 at 2.88 Å). O2 and O3 have 1 Zn at 2.03 to 2.13 Å, 3 Gd at 2.32 to 2.39 Å and 2 Ba at 2.90 to 3.29 Å. The shortest Gd–Gd distance is 3.36 Å, Ba–Gd 3.53 Å and Ba–Ba 3.95 Å.", "Formation energy: −3.140 eV per atom, from bcc Ba (space group Im-3m), ferromagnetic hcp Gd (space group P6_3/mmc), hcp Zn (space group P6_3/mmc) and O₂ molecules.", "Magnetism: undecided, since the lowest states are too close to rank with confidence. One has a net moment of 3.5 μB per formula unit, and the results here are for another, which is antiferromagnetic, with no net moment. Spins are opposed in all of the Gd1–Gd2 pairs at 3.36 Å and in none at 3.51 Å. The spins form alternating (001) layers, 1.6 to 2.0 Å apart. The pairs that O bridges at over 140° are Gd–O–Gd at 4.70 Å (164°), all parallel. The moments within atomic spheres, whose radii are about 0.4 of each atom's shortest bond and so grow with it, are Gd1 ±6.86, Gd2 ±6.86 μB.", "This is the lowest state found from 52 collinear starts. On the structure relaxed from parallel spins, rougher runs with fewer k-points give the states these energies in meV per Gd, by the share of pairs that are opposed: this order (all of Gd1–Gd2 at 3.36 Å, none at 3.51 Å, none of Gd1–Gd1 at 4.70 Å and all of Gd1–Gd2 at 5.81 Å), −3.2; all of Gd1–Gd2 at 3.36 Å, all at 3.51 Å, none of Gd1–Gd1 at 4.70 Å and all of Gd1–Gd2 at 5.81 Å, −3.2; 3/4 of Gd1–Gd2 at 3.36 Å, 1/4 at 3.51 Å, half of Gd1–Gd1 at 4.70 Å and 3/4 of Gd1–Gd2 at 5.81 Å, −3.1; half of Gd1–Gd2 at 3.36 Å, half at 3.51 Å, all of Gd1–Gd1 at 4.70 Å and half of Gd1–Gd2 at 5.81 Å, −2.9; parallel, 0. With the full k-points, and relaxed only where that promised a gain, this state lies 3.2 meV per Gd below parallel spins. This order promised next to none, so its structure is the one to which the parallel start relaxed. The list leaves out further states, from −3.1 up.", "Band gap (r²SCAN+D4): 3.48 eV, direct, at Γ."]}, "run_times": {"this_calculation": ["The learned potential PET-OMat, first guess at the structure, which DFT may not use (36 atoms): 7 s on 4 vCPUs (AMD EPYC).", "r²SCAN+D4 single point, 12 runs (36 atoms, spin-polarised): from 27 s (18 k-points, light settings) to 74 s (16 k-points) on 4 vCPUs (AMD EPYC), summing to 10 min.", "r²SCAN+D4 single point, 45 runs (spin-polarised): from 10 s (36 atoms, 18 k-points, light settings) to 49 s (36 atoms, 80 k-points) on 16 vCPUs, summing to 15 min.", "r²SCAN+D4 relaxation (36 atoms, 16 k-points, spin-polarised, 5 steps): 25 s on 16 vCPUs (AMD EPYC).", "r²SCAN+D4 single point with band energies, 4 runs (36 atoms, 80 k-points, spin-polarised): from 67 s (bands at 12 k-points) to 2.3 min (bands at 15 k-points) on 16 vCPUs, summing to 6.7 min.", "Together these used 6.5 vCPU-hours."]}}